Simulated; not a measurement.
{"formula": "KTlRhF6", "space_group": "P312", "property": "magnetic ground state among collinear orders", "method": {"name": "r²SCAN", "program": "dft", "known_error": "On insulators without a U in our tests, it told rightly whether a magnet has a net moment or is an antiferromagnet in 124 of 135, missed measured ordered moments by 0.4 μB on average, and gave an order to 9 of 22 that really have none. Its competing phases and elements may have used any of our builds. Put on one zero, their energies agreed within 0.13 meV per atom in nine of ten, but about one magnetic run in fifty ended in another state."}, "notes": ["The moments are spins alone, and a site's is that within a sphere whose radius is about 0.4 of its atom's shortest bond. That holds only a third to three quarters of a 4d or 5d ion's spin.", "The values with spin–orbit coupling rest on a further run, with no atom moved and the spins started along c. All the others leave it out.", "The magnetic orders were compared without spin–orbit coupling, which is strong on Rh, and can change which is lowest."], "caution": "Some of these results are doubtful; see the notes after them.", "values": {"magnetic_order": "antiferromagnetic", "kind_of_order_is_decided_in_this_method": true, "net_moment_μB_per_formula_unit": 0.0, "site_moments_μB": {"Tl": [0.1, -0.1], "Rh": [0.32, -0.32], "F": [0.06, -0.06]}, "with_spin_orbit": {"sizes_of_spin_moments_μB": {"Rh": 0.31}}, "without_it_on_the_same_k_points": {"sizes_of_spin_moments_μB": {"Rh": 0.32}}, "list_of_orders": [{"order": "the ground state's order (spins opposed in all of the Rh–Rh pairs at 5.02 Å and none at 6.15 Å)", "energy_meV_per_magnetic_atom": -3.3}, {"order": "parallel spins", "energy_meV_per_magnetic_atom": 0}, {"order": "spins opposed in all of the Rh–Rh pairs at 5.02 Å and 2/3 at 6.15 Å (0.2 μB on Rh)", "energy_meV_per_magnetic_atom": 16.4}, {"order": "spins opposed in none of the Rh–Rh pairs at 5.02 Å and 2/3 at 6.15 Å (0.2 μB on Rh)", "energy_meV_per_magnetic_atom": 17.3}]}, "structure": {"cell": {"a": 6.151, "c": 5.02}, "sites": [["K", "1a", 0, 0, 0], ["Tl", "1d", "1/3", "2/3", 0.5], ["Rh", "1f", "2/3", "1/3", 0.5], ["F", "6l", 0.4024, 0.0729, 0.7152]], "relaxed_in": "r²SCAN", "starting_structure": "a calculated one from the Alexandria database"}, "ground_state": {"method": "r²SCAN", "program": "dft", "energy_above_hull_meV_per_atom": 66}, "notes_on_the_results": {"notes": ["By their coarse meshes of k-points, the list's energies can be several meV off.", "Spins are opposed in all of the Rh–Rh pairs at 5.02 Å and in none at 6.15 Å. The spins form alternating (001) layers, 5.0 Å apart.", "This is the lowest state found from five collinear starts. The list's distances and energies, per Rh, are from rougher runs with fewer k-points, on the structure relaxed from parallel spins. With the full k-points, and relaxed only where that promised a gain, this state lies 3.3 meV per Rh below parallel spins. Relaxing this order promised next to no gain, so its structure is the one to which the parallel start relaxed. The list leaves out the state without moments, which lies at +70.", "Without a U, the gap in r²SCAN of a compound with moments on an open d shell can be several times too narrow."]}}